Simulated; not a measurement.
{"formula": "Pd2ZrSi", "space_group": "Cmcm", "property": "relaxed structure and formation energy", "method": {"name": "r²SCAN", "program": "dft", "known_error": "On alloys and other crystals with few anions or none in our tests, it missed measured formation enthalpies by 0.05 eV per atom and volumes by 1.5% on average. Its competing phases and elements may have used any of our builds. Put on one zero, their energies agreed within 0.13 meV per atom in nine of ten, but about one magnetic run in fifty ended in another state."}, "notes": ["A learned potential took the relaxation's first steps, and DFT finished it. No distortion of lower symmetry was looked for, except any that an order of spins or orbitals brings, so the crystal may be unstable against one.", "The hull is built from a list of measured and predicted phases of these elements, in the same method. Most of those were relaxed by a learned potential and then loosely by DFT, which in a few left the potential's cell as it was.", "In our tests the cohesive energies of 22 transition metals missed by 0.4 eV per atom on average, and a compound carries its elements' errors in proportion.", "The states at the Fermi level are averaged over about 0.1 eV.", "Our list of phases has no other structure of this formula, so none was compared."], "structure": {"cell": {"a": 3.832, "b": 9.651, "c": 6.938}, "sites": [["Pd", "8f", 0, 0.1405, 0.0514], ["Zr", "4c", 0, 0.4407, 0.25], ["Si", "4c", 0, 0.7257, 0.25]], "relaxed_in": "r²SCAN", "before_relaxation": {"source": "a guess, made by putting other elements into a known structure and scaling its cell", "space_group": "Cmcm", "cell": {"a": 3.863, "b": 9.754, "c": 6.952}, "sites": [["Pd", "8f", 0, 0.1379, 0.0478], ["Zr", "4c", 0, 0.4433, 0.25], ["Si", "4c", 0, 0.7267, 0.25]]}}, "values": {"formation_energy_eV_per_atom": -0.869, "energy_above_hull_meV_per_atom": 63, "cohesive_energy_eV_per_atom": 5.51, "band_gap_eV": 0.0, "states_at_fermi_level_per_eV_per_atom": 0.57, "unenhanced_sommerfeld_coefficient_mJ_per_K2_per_mol_of_atoms": 1.35, "density_g_per_cm3": 8.6, "volume_Å3_per_atom": 16.03, "magnetic_order": "none", "dimensions_of_bonding": 3, "is_polar": false, "nearest_neighbours_Å": {"Pd–Si": 2.46, "Zr–Si": 2.75}, "neighbours": {"Pd": "3 Si (1 at 2.46 and 2 at 2.50 Å), 4 Pd (1 at 2.76, 1 at 2.80 and 2 at 2.94 Å) and 5 Zr (2 at 2.94, 2 at 3.05 and 1 at 3.21 Å) [distorted cuboctahedron]", "Zr": "3 Si (1 at 2.75 and 2 at 2.82 Å), 10 Pd (4 at 2.94, 4 at 3.05 and 2 at 3.21 Å) and 2 Zr at 3.65 Å", "Si": "6 Pd (2 at 2.46 and 4 at 2.50 Å) and 3 Zr (1 at 2.75 and 2 at 2.82 Å)"}, "shortest_distances_of_other_pairs_Å": {"Si–Si": 3.83}, "lowest_mixture_of_other_formulas": [{"formula": "ZrPdSi", "space_group": "Pnma", "share_of_atoms": 0.562, "formation_energy_eV_per_atom": -1.042, "structure_is_from": "the Materials Project"}, {"formula": "ZrPd5Si", "space_group": "P4/mmm", "share_of_atoms": 0.438, "formation_energy_eV_per_atom": -0.792, "structure_is_from": "Alexandria"}], "energy_above_that_mixture_meV_per_atom": 63}, "notes_on_the_results": {"notes": ["The formation energy is relative to fcc Pd (ferromagnetic in r²SCAN, unlike the real metal; the moments lower that metal by about 10 meV per Pd atom), ω-Zr (lower in r²SCAN than its usual form) and diamond Si.", "No lower state came from starting with parallel or opposed spins."]}, "run_times": {"relaxation_and_ground_state": ["The learned potential PET-MAD, first guess at the structure, which DFT may not use (8 atoms): 9 s on 4 vCPUs (AMD EPYC).", "r²SCAN single point, 8 runs (8 atoms): from 8 s (72 k-points, spin-polarised) to 20 s (750 k-points) on 4 vCPUs (AMD EPYC), summing to 1.8 min.", "r²SCAN single point, 4 runs (16 atoms, spin-polarised, light settings): from 10 s (120 k-points) to 13 s (150 k-points) on 16 vCPUs (AMD EPYC), summing to 47 s.", "r²SCAN relaxation (8 atoms, 288 k-points, 5 steps): 9 s on 16 vCPUs (AMD EPYC).", "r²SCAN single point with band energies (8 atoms, 320 k-points, bands at 295 k-points): 12 s on 16 vCPUs (AMD EPYC).", "Together these used 26 vCPU-minutes."]}}